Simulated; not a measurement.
{"formula": "InCr3Te3", "space_group": "P6_3/m", "property": "relaxed structure and formation energy", "method": {"name": "r²SCAN", "program": "dft", "known_error": "On compounds other than oxides and halides in our tests, it missed measured formation enthalpies by 0.06 eV per atom and volumes by 1.6% on average. Its competing phases and elements may have used any of our builds. Put on one zero, their energies agreed within 0.13 meV per atom in nine of ten, but about one magnetic run in fifty ended in another state."}, "notes": ["A learned potential took the relaxation's first steps, and DFT finished it. No distortion of lower symmetry was looked for, except any that an order of spins or orbitals brings, so the crystal may be unstable against one.", "The values with spin–orbit coupling rest on a further run, with no atom moved and the spins started along c. All the others leave it out.", "The hull is built from a list of measured and predicted phases of these elements, in the same method. Most of those were relaxed by a learned potential and then loosely by DFT, which in a few left the potential's cell as it was.", "In our tests the cohesive energies of 22 transition metals missed by 0.4 eV per atom on average, and a compound carries its elements' errors in proportion.", "Our list of phases has no other structure of this formula, so none was compared.", "r²SCAN can choose the wrong magnetic order, or give one to a crystal that really has none.", "r²SCAN puts the magnetic metals Cr, Fe and Co too low in energy beside many of their compounds, so this crystal's energy above the hull may be too high."], "caution": "Some of these results are doubtful; see the notes after them.", "structure": {"cell": {"a": 9.438, "c": 4.727}, "sites": [["In", "2c", "1/3", "2/3", 0.25], ["Cr", "6h", 0.0385, 0.2025, 0.25], ["Te", "6h", 0.3656, 0.2964, 0.25]], "relaxed_in": "r²SCAN", "before_relaxation": {"source": "a guess, made by putting other elements into another crystal's structure, and relaxing or resizing it with learned potentials", "space_group": "P6_3/m", "cell": {"a": 9.496, "c": 4.174}, "sites": [["In", "2c", "1/3", "2/3", 0.25], ["Cr", "6h", 0.0155, 0.1525, 0.25], ["Te", "6h", 0.345, 0.3083, 0.25]]}}, "values": {"formation_energy_eV_per_atom": -0.264, "energy_above_hull_meV_per_atom": 104, "cohesive_energy_eV_per_atom": 3.07, "band_gap_eV": 0.46, "gap_is_direct": false, "least_direct_gap_eV": 0.56, "density_g_per_cm3": 5.95, "volume_Å3_per_atom": 26.04, "magnetic_order": "antiferromagnetic", "kind_of_order_is_decided_in_this_method": true, "net_moment_μB_per_formula_unit": 0.0, "formation_energy_with_spin_orbit_eV_per_atom": -0.255, "band_gap_with_spin_orbit_eV": 0.37, "dimensions_of_bonding": 3, "is_polar": false, "nearest_neighbours_Å": {"Cr–Te": 2.75, "In–Te": 3.58}, "neighbours": {"In": "9 Te (6 at 3.58 and 3 at 3.66 Å)", "Cr": "4 Te (1 at 2.75 and 3 at 2.76 Å) and 6 Cr (4 at 2.95 and 2 at 3.04 Å)", "Te": "4 Cr (1 at 2.75 and 3 at 2.76 Å) and 3 In (2 at 3.58 and 1 at 3.66 Å)"}, "shortest_distances_of_other_pairs_Å": {"In–Cr": 3.84}, "lowest_mixture_of_other_formulas": [{"formula": "Cr3Te4", "space_group": "C2/m", "share_of_atoms": 0.5, "formation_energy_eV_per_atom": -0.462, "structure_is_from": "the Materials Project"}, {"formula": "InTe", "space_group": "P6_3/mmc", "share_of_atoms": 0.286, "formation_energy_eV_per_atom": -0.48, "structure_is_by_analogy": true}, {"formula": "Cr", "share_of_atoms": 0.214}], "energy_above_that_mixture_meV_per_atom": 104}, "notes_on_the_results": {"notes": ["The crystal's relaxation moved far from the starting structure.", "Through its 9 Te, In shares faces with 2 In and 3 Cr, edges with 6 In and 6 Cr, and corners with 15 Cr. Through its 4 Te, Cr shares a face with 1 In, edges with 2 In and 4 Cr, and corners with 5 In and 4 Cr (Cr–Te–Cr 67 to 118°).", "The formation energy is relative to tetragonal In, antiferromagnetic bcc Cr and trigonal Te.", "The band gap is indirect, from M to H. The least direct gap lies at Γ.", "Without a U, the gap in r²SCAN of a compound with moments on an open d shell can be several times too narrow."]}, "run_times": {"relaxation_and_ground_state": ["The learned potential PET-OMat, first guess at the structure, which DFT may not use (14 atoms): 10 s on 4 vCPUs (AMD EPYC).", "r²SCAN single point, 3 runs (14 atoms): from 10 s (250 k-points, light settings) to 38 s (54 k-points, spin-polarised) on 4 vCPUs (Intel Xeon), summing to 63 s.", "r²SCAN single point, 34 runs (light settings): from 6 s (14 atoms, 360 k-points) to 4.0 min (28 atoms, 180 k-points, spin-polarised) on 16 vCPUs, summing to 29 min.", "r²SCAN relaxation, 22 runs: from 11 s (14 atoms, 324 k-points, 3 steps) to 4.2 min (28 atoms, 72 k-points, spin-polarised, 14 steps) on 16 vCPUs, summing to 37 min.", "r²SCAN single point with band energies, 2 runs (14 atoms, 128 k-points, spin-polarised): 25 s (bands at 56 k-points) and 28 s (bands at 21 k-points) on 16 vCPUs.", "r²SCAN single point with band energies (14 atoms, 54 k-points, bands at 8 k-points, spin-polarised): 39 s on 4 vCPUs (Intel Xeon).", "r²SCAN+SOC single point with band energies (14 atoms, 54 k-points, bands at 8 k-points): 23 s on 16 vCPUs (AMD EPYC).", "Together these used 18 vCPU-hours."]}}